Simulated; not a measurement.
{"formula": "Na2SrMnBr6", "space_group": "R3", "property": "magnetic ground state among collinear orders", "method": {"name": "r²SCAN+U+rVV10 (U = 1.7 eV on Mn)", "program": "dft", "known_error": "On oxides and halides with a U in our tests, it told rightly whether a magnet has a net moment or is an antiferromagnet in 158 of 184, missed measured ordered moments by 0.3 μB on average, and gave an order to 10 of 11 that really have none. Its competing phases and elements may have used any of our builds. Put on one zero, their energies agreed within 0.13 meV per atom in nine of ten, but about one magnetic run in fifty ended in another state."}, "notes": ["The moments are spins alone, and a site's is that within a sphere whose radius is about 0.4 of its atom's shortest bond.", "In our tests on five chlorides and bromides, the gap in r²SCAN with a U was up to 1.5 eV too narrow."], "caution": "Some of these results are doubtful; see the notes after them.", "values": {"magnetic_order": "ferromagnetic", "kind_of_order_is_decided_in_this_method": false, "net_moment_μB_per_formula_unit": 5.0, "magnetisation_T": 0.2, "site_moments_μB": {"Mn": 4.58}, "list_of_orders": [{"order": "spins opposed in none of the Mn–Mn pairs at 7.26 Å and all at 7.77 Å", "energy_meV_per_magnetic_atom": -0.3}, {"order": "spins opposed in 2/3 of the Mn–Mn pairs at 7.26 Å and 1/3 at 7.77 Å", "energy_meV_per_magnetic_atom": -0.2}, {"order": "spins opposed in 2/3 of the Mn–Mn pairs at 7.26 Å and 2/3 at 7.77 Å", "energy_meV_per_magnetic_atom": -0.2}, {"order": "parallel spins", "energy_meV_per_magnetic_atom": 0}]}, "structure": {"cell": {"a": 7.258, "c": 19.637}, "sites": [["Na", "3a", 0, 0, 0], ["Na", "3a", 0, 0, 0.4936], ["Sr", "3a", 0, 0, 0.1943], ["Mn", "3a", 0, 0, 0.6892], ["Br", "9b", 0.0069, 0.3623, 0.4277], ["Br", "9b", 0.0369, 0.6608, 0.2684]], "relaxed_in": "r²SCAN+U+rVV10 (U = 1.7 eV on Mn)", "starting_structure": "a calculated one from the Alexandria database"}, "ground_state": {"method": "r²SCAN+U+rVV10", "program": "dft", "energy_above_hull_meV_per_atom": 48}, "notes_on_the_results": {"notes": ["By their coarse meshes of k-points, the list's energies can be several meV off.", "The magnetic order is undecided, since the lowest states are too close to rank with confidence. One of them has opposed spins and no net moment, and the values are for another. The spins lie 7.3 Å or more apart and hardly couple, so they would be paramagnetic at all but the lowest temperatures.", "No state is clearly lower than this one, of those found from four collinear starts. The list's distances and energies, per Mn, are from rougher runs with fewer k-points, on the structure relaxed from parallel spins. With the full k-points, and relaxed only where that promised a gain, the best other state lies 0.3 meV per Mn lower. That is so slight that parallel spins are shown by convention. The gap depends on the order: in r²SCAN+U+rVV10 and on the same k-points, another state, with opposed spins and no net moment, has a gap that is 0.21 eV wider."]}}